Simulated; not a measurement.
{"formula": "K5EuTaP4", "space_group": "Cc", "property": "Mössbauer parameters", "of": {"nucleus": "151Eu"}, "method": {"name": "r²SCAN+rVV10", "program": "dft", "known_error": "In our tests its isomer shifts missed 26 measured ones by 1.3 mm/s on average, of a range of 14."}, "notes": ["The parameters are for atoms at rest. Velocities are for the γ ray of 21.54 keV. The coupling is eQVzz, for the ground level's tabulated quadrupole moment Q of +903 mb (Stone, IAEA, INDC(NDS)-0833, 2021).", "The isomer shift is against EuF₃, from the density at the nucleus by a straight line that is fitted to the measured shifts of 26 sites. It spreads the shifts of Eu(II) about half as widely again as they are measured. For Eu(III) it has held only in oxides and a fluoride. Beside Cl and Br, r²SCAN left that ion partly divalent, and its shift 4 mm/s too low. We haven't compared this nucleus's calculated couplings with measured ones.", "Spin–orbit coupling is left out, which can move the gradients at and beside Eu and Ta. In our tests it moved some heavy elements' by next to nothing, and Bi's in Bi₂Se₃ by over half.", "The gradients are those of the magnetic state, whose order, uneven filling of the orbitals or slight distortion can give a site a gradient or an asymmetry that the structure's symmetry forbids.", "The remaining notes are on the crystal's structure and ground state.", "r²SCAN can make the volume of a compound of divalent Eu 5% too small.", "r²SCAN puts europium's filled 4f states too high, so the real gap may be much wider than r²SCAN's.", "The ground state's two gaps alone don't show whether spin–orbit coupling has inverted the bands.", "With spin–orbit coupling a gap in r²SCAN+rVV10 is usually too narrow, unless the bands are inverted, so it needn't be nearer the real one than the gap without.", "r²SCAN+rVV10 can choose the wrong magnetic order, or give one to a crystal that really has none."], "caution": "The crystal's structure or ground state is in some doubt; see the notes after the results.", "structure": {"cell": {"a": 9.996, "b": 17.508, "c": 7.603, "beta": 93.66}, "sites": [["K", "4a", 0, 0.029, 0], ["K", "4a", 0.0069, 0.3615, 0.316], ["K", "4a", 0.2295, 0.4289, 0.7685], ["K", "4a", 0.2933, 0.0681, 0.344], ["K", "4a", 0.2963, 0.265, 0.4987], ["Eu", "4a", 0.2019, 0.235, 0.0084], ["Ta", "4a", 0.0034, 0.1698, 0.6049], ["P", "4a", 0.0211, 0.1737, 0.2915], ["P", "4a", 0.1972, 0.1077, 0.7395], ["P", "4a", 0.2981, 0.3919, 0.1736], ["P", "4a", 0.4982, 0.2017, 0.2157]], "relaxed_in": "r²SCAN+rVV10", "starting_structure": "a guess, made by putting other elements into another crystal's structure, and relaxing or resizing it with learned potentials"}, "values": {"sites": {"Eu": {"isomer_shift_mm_per_s": -10.9, "quadrupole_coupling_mm_per_s": -16.63, "Vzz_1e21_V_per_m2": -13.2, "asymmetry": 0.48, "Vzz_axis": "at 27° to its shortest bond (to P)"}}}, "ground_state": {"method": "r²SCAN+rVV10", "program": "dft", "energy_above_hull_meV_per_atom": 0, "magnetic_order": "ferromagnetic", "kind_of_order_is_decided_in_this_method": false}, "notes_on_the_results": {"notes": ["No hyperfine field is given, since in our tests at Eu and Gd its contact part was 3 to 8 times the whole measured field.", "The remaining notes are on the crystal's structure and ground state.", "The magnetic order is undecided, since the lowest states are too close to rank with confidence."]}, "run_times": {"this_property": ["r²SCAN+rVV10 single point with electric field gradients (22 atoms, 72 k-points, spin-polarised): 1.9 min on 16 vCPUs (Intel Xeon)."]}}